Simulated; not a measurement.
{"formula": "BaZr(BO3)2", "space_group": "R-3", "property": "point defect", "of": {"defect": "Be on B's site"}, "method": {"name": "r²SCAN supercell at one k-point, searched from several starting structures in PBEsol, corrected for its size, and set against HSE06's band edges", "program": "VASP 6.6.1, with our DFT code for the band edges and the permittivity, and pydefect 0.10.1 for the correction", "known_error": "Twenty-four acceptors' levels were 0.26 eV from measured ones on average, and mostly too deep; formation energies were 0.5 eV off for Schottky and Frenkel pairs, nearly all in halides, and a like calculation of neutral oxygen vacancies was 0.8 eV off."}, "notes": ["Charges from +1 to −1 were calculated, in a supercell of 60 atoms whose images lie 9.7 Å apart. There, at one mean-value k-point, away from Γ, VASP relaxed eight defect structures with PBEsol, and then, with r²SCAN, the best at each charge that the defect held. A relaxation stops, often at its first step in the second functional, once it is predicted to gain under 4 meV more in the first or 8 meV in the second, and that gain is counted. One that runs out of steps may have up to 50 meV left. The size correction (after Kumagai and Oba) uses a static permittivity of 13.1 to 14.2 by axis.", "Only the nearest neighbours are listed, so longer bonds may be left out.", "The remaining notes are on the crystal's structure and ground state.", "The gap in r²SCAN is typically 20 to 30% too narrow, by our tests."], "caution": "Some of these results are doubtful; see the notes after them.", "structure": {"cell": {"a": 5.182, "c": 16.957}, "sites": [["Ba", "3a", 0, 0, 0], ["Zr", "3b", 0, 0, 0.5], ["B", "6c", 0, 0, 0.2384], ["O", "18f", 0.0345, 0.4619, 0.9066]], "relaxed_in": "r²SCAN", "starting_structure": "a calculated one from the Alexandria database"}, "values": {"stable_charges": null, "transition_levels": null, "formation_energy_with_fermi_level_at_valence_band_top_eV": null, "formation_energy_with_fermi_level_in_mid_gap_eV": null}, "ground_state": {"method": "r²SCAN", "program": "our DFT code", "energy_above_hull_meV_per_atom": 0, "magnetic_order": "none"}, "notes_on_the_results": {"notes": ["The band edges are HSE06's, by our DFT code, 6.1 eV apart. Aligned by the mean electrostatic potential, HSE06's valence-band top lies 0.81 eV below r²SCAN's, and its conduction-band bottom 0.36 eV above r²SCAN's, whose gap is 4.88 eV with the supercell's settings. Unless it is said below, a deep level stays put while those edges move, so its depth changes by that edge's shift.", "The defect's levels aren't settled, since at a charge of +1 the whole cell rearranged. Started from the same rearrangement, the perfect supercell gains nothing that matters in PBEsol, so the rearrangement is the defect's own, and reaches too far for this cell.", "The study goes on without counting those runs of the defect, so none of the numbers below is settled. That leaves no calculated state at a charge of +1, though one there may be stable. It may lie far lower, so any formation energy below may be far too high, and any charge beyond those that were calculated is a guess. As the Fermi level rises through the gap, the defect's charge goes from 0 to −1. (0/−1) lies 1.29 eV above the valence-band top and 4.77 eV below the conduction-band bottom: its hole traps itself on a single O (one with 2 Ba, 1 Be and 1 Zr neighbours). That comes from the closed shell's own orbital, counted from the band edge, which avoids the self-interaction that spreads such a carrier. This level moves with that edge, so HSE06's shift is no part of its depth.", "At a charge of −1, it has 3 O at 1.52 Å, where B had 3 O at 1.37 Å. At a charge of 0 the defect has the trapped hole. 76% of its orbital is on one O, with 7% on another O nearby. The first O's bond to Be, of 1.52 Å, lengthens by 0.03 Å, its bond to Zr, of 1.98 Å, lengthens by 0.23 Å, and its 2 bonds to Ba, of 2.68 to 3.34 Å, lengthen by between 0.14 and 0.20 Å.", "Formation energy, not settled: 0.32 eV with the Fermi level in mid-gap (2.06 eV at the valence-band top and −2.71 eV at the conduction-band bottom), under the conditions of growth that favour the defect most, with chemical potentials, counted from the elements at 0 K, of −4.86 eV for Be and −5.25 eV for B, in equilibrium with O₂ gas at 1000 K and 1 bar, solid ZrO₂ from the Materials Project, solid BaZrO₃ from the Materials Project and solid BaBe₂(BO₃)₂ from the Materials Project. Where the energy is below zero, the defect would form until it had moved the Fermi level.", "At a charge of 0 the defect can capture an electron from the conduction-band bottom, which frees 4.77 eV. Its luminescence isn't settled, since its levels aren't, so these numbers are only for information. The atoms then move, by 4.4 amu^½ Å in mass-weighted distance, and give 1.48 eV to phonons, so the emission peaks at 3.29 eV. Of that relaxation, 0.49 eV is the correction for the cell's size, mostly for the ions' polarisation beyond it. The motion and its forces are only those within the cell. By the forces that set off that motion, the phonons' mean energy is 66 meV, and so the Huang–Rhys factor is 22. That makes the band 0.73 eV wide at half its height in the cold, and 0.79 eV at 300 K. The two states' parabolas cross 1.8 eV up, which is the classical barrier to capture without light. Any error in HSE06's gap passes into these energies.", "At a charge of +1 at least one starting structure didn't settle, or rearranged the whole cell, and is left out.", "These further numbers aren't settled. A state at a charge of +1 isn't counted, since the whole cell rearranged. If it is counted, then by r²SCAN's own states, at +1 and −1, without the trapped one, (+1/−1) lies 1.06 eV above the valence-band top.", "Another form of this crystal is 1 meV per atom lower, so this one may be unstable to a distortion that this supercell can't hold."]}, "run_times": {"this_property": ["Our DFT code, r²SCAN single point (10 atoms, 81 k-points): 5 s on 4 vCPUs (Intel Xeon).", "Our DFT code, HSE06 single point with band energies (10 atoms, 50 k-points, bands at 1 k-point): 13 s on 16 vCPUs (Intel Xeon).", "Our DFT code, r²SCAN single point with band energies (10 atoms, 196 k-points, bands at 4 k-points): 8 s on 4 vCPUs (Intel Xeon).", "Our DFT code, r²SCAN DFPT Γ-point phonons, permittivity and Born charges with their ground state (10 atoms, 81 k-points, further k-points of its own for the field's response): 11 s on 16 vCPUs (AMD EPYC).", "pydefect, finite-size charge corrections, 15 runs: 1 to 5 s each on 4 vCPUs (AMD EPYC), summing to 35 s.", "Its runs, timed or not, include those on the perfect crystal, and any on an element, but not those behind its hull of competing phases."]}}